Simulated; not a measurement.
{"formula": "Pb4MnS5", "space_group": "I4", "property": "band gap", "method": {"name": "HSE06, without phonons or spin–orbit coupling, but for the values that name the coupling", "program": "dft", "known_error": "In our tests on 44 magnetic insulators of 3d metals, HSE06 missed the measured gap, mostly an edge of absorption, by 0.7 eV on average, and was usually too wide."}, "notes": ["Whether the gap is direct is judged in the zone of the magnetic cell, which is twice as large as the crystal's primitive cell and folds its bands.", "That is with the moments along c, and is only an estimate, since a magnet's band edges may be other states in the two methods.", "The remaining notes are on the crystal's structure and ground state.", "r²SCAN+rVV10 can choose the wrong magnetic order, or give one to a crystal that really has none."], "caution": "The crystal's structure or ground state is in some doubt; see the notes after the results.", "values": {"band_gap_eV": 1.5, "gap_type": "indirect", "least_direct_gap_eV": 1.62, "band_gap_with_spin_orbit_eV": 1.08}, "structure": {"cell": {"a": 9.136, "c": 5.895}, "sites": [["Pb", "8c", 0.1004, 0.2984, 0], ["Mn", "2a", 0, 0, 0.461], ["S", "2a", 0, 0, 0.0325], ["S", "8c", 0.0972, 0.2659, 0.5088]], "relaxed_in": "r²SCAN+rVV10", "starting_structure": "a calculated one from the Alexandria database"}, "ground_state": {"method": "r²SCAN+rVV10", "program": "dft", "energy_above_hull_meV_per_atom": 38, "band_gap_eV": 1.12, "band_gap_with_spin_orbit_eV": 0.69, "magnetic_order": "antiferromagnetic"}, "notes_on_the_results": {"notes": ["The gap with spin–orbit coupling is HSE06's, less the 0.42 eV that the coupling takes from the gap in r²SCAN+rVV10 on this structure.", "The remaining notes are on the crystal's structure and ground state.", "A non-collinear magnetic order, of which none was calculated, is likely to be lower."]}, "run_times": {"this_property": ["HSE06 single point with band energies (20 atoms, 18 k-points, bands at 11 k-points, spin-polarised): 2.3 min on 16 vCPUs (Intel Xeon).", "PBEsol+U single point (20 atoms, 6 k-points, spin-polarised): 7 s on 4 vCPUs (AMD EPYC).", "HSE06 single point (20 atoms, 18 k-points, spin-polarised): 47 s on 16 vCPUs (Intel Xeon).", "Together these used 49 vCPU-minutes."]}}